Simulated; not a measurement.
{"formula": "YMg2Ga4", "space_group": "C2/c", "property": "optical response and colour of a metal", "method": {"name": "r²SCAN", "program": "dft", "known_error": "In our tests on 21 metals, its reflectance near 633 nm missed the measured one by 4 percentage points in the median, but by 19 to 28 in copper, TiN and AuAl₂, and in an earlier test by 38 in VN."}, "notes": ["The spectrum is that of independent particles, without local fields or spin–orbit coupling. The free electrons' damping isn't calculated, but taken as 0.1 eV. The transitions between bands are smeared by 0.1 eV, and their lifetimes, which would smooth peaks and dips, are left out.", "A reflectance is a flat surface's at normal incidence, and the colour is that of its mirror reflection in daylight. They and ε are means over polarisations. The film is free-standing and has that mean ε, and the sunlight is AM1.5G. The sphere is far smaller than the wavelength, and a value for a range is a mean over photon energy.", "The lowest plasmon is taken as the first energy at which ε₁ rises through zero with an ε₂ under 2, or under 5 if that zero is sharp. The strongest peak of energy loss can lie far higher. Over 8 eV ε₁ often grazes zero, so the plasmon can be many eV wide, and another zero could have counted. Its energy hasn't been tested against measurement."], "caution": "The crystal's structure or ground state is in some doubt; see the notes after the results.", "values": {"unscreened_plasma_energy_of_free_electrons_eV": 3.97, "least_unscreened_plasma_energy_over_polarisations_eV": 2.79, "polarisation_of_plasmon_and_onset": "in the direction in which the crystal conducts best", "lowest_plasmon_eV": 13.57, "interband_onset_eV": null, "reflectance_percent": {"450 nm": 59, "550 nm": 56, "633 nm": 56, "650 nm": 56}, "permittivity_at_633_nm": {"ε1": 1.4, "ε2": 25}, "interband_ε2": {"0.5 eV": 62, "0.75 eV": 50, "1 eV": 38, "1.25 eV": 25, "1.5 eV": 23, "2 eV": 24, "3 eV": 20, "5 eV": 6.1}, "colour_CIELAB": {"L*": 80, "a*": 1, "b*": -2, "C*": 2}, "sunlight_absorbed_by_an_opaque_piece_percent": 40, "daylight_through_a_10_nm_film_percent": 18, "width_of_hyperbolic_range_eV": 0.0, "absorption_of_a_small_sphere_in_water_um2_per_um3": {"400 to 700 nm": 11, "700 to 1350 nm": 5.1}, "mean_interband_ε2_from_800_to_2500_nm": 38}, "structure": {"cell": {"a": 16.4, "b": 5.83, "c": 5.962, "beta": 101.18}, "sites": [["Y", "4e", 0, 0.2325, 0.25], ["Mg", "8f", 0.1958, 0.5194, 0.0861], ["Ga", "8f", 0.0758, 0.2743, 0.7874], ["Ga", "8f", 0.1569, -0.0089, 0.5869]], "relaxed_in": "r²SCAN", "starting_structure": "a calculated one from the Alexandria database"}, "ground_state": {"method": "r²SCAN", "program": "dft", "energy_above_hull_meV_per_atom": 42, "magnetic_order": "none"}, "notes_on_the_results": {"notes": ["The free electrons' plasma energy is 3.97 eV (5.0 at 3° from c, 3.8 along b and 2.8 nearly perpendicular to the bc plane). The plasmon is given for light polarised in the direction in which the crystal conducts best. With the transitions between bands, the lowest plasmon lies at 13.57 eV, where that polarisation's ε₁ rises through zero and ε₂, with the free electrons' part, is 0.10.", "For light polarised in the direction in which the crystal conducts best, the ε₂ of the transitions between bands is already over 1 at 0.3 eV, the lowest energy that is looked at, so no onset is given. A clear window, in which it stays under 1 just above the plasmon, is looked for only where the plasmon lies under 5 eV.", "At 633 nm, by axis, ε is −5.1 + 28i at 4° from c, 3.2 + 21i along b and 6.2 + 26i nearly perpendicular to the bc plane. Depending on the polarisation, the reflectance runs from 52 to 62%, a contrast of 10 points.", "The absorption of a small sphere of it in water has no strong, clear peak between 0.5 and 5 eV, but rises to 66 μm² per μm³ by 5 eV. The sphere's plasmon needs ε₁ near −3.5 and a small ε₂.", "From 1.21 eV to 2.72 eV, ε₁ is negative for one polarisation and positive for another, and that is the widest of several such stretches. But to count as hyperbolic it has to be larger in size than ε₂ in both, and no such range is 0.05 eV wide. Within that stretch it comes nearest at 2.16 eV, where ε is −6.3 + 23i along c and 7.8 + 26i perpendicular to the bc plane.", "The remaining notes are on the crystal's structure and ground state.", "The crystal's relaxation moved far from the starting structure."]}, "run_times": {"this_property": ["r²SCAN single point with independent-particle optics (14 atoms, 243 k-points, 176 bands, k·p interpolation between the k-points): 64 s on 16 vCPUs (AMD EPYC)."]}}